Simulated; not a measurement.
{"formula": "C9H9BrN2O4", "space_group": "P-1", "property": "spin–orbit splittings at the band edges", "method": {"name": "r²SCAN with spin–orbit coupling", "program": "dft", "known_error": "In our tests on 11 semiconductors with no atom heavier than tellurium, r²SCAN's split-off energies were typically 5% under the measured ones (in Carrier and Wei, arXiv:cond-mat/0403409), while its gaps are usually too narrow, and its spin splittings have had only one test against measurement (Sakano et al., arXiv:1205.3005)."}, "notes": ["The bands, and so the gap, were made self-consistent with spin–orbit coupling, with no atom moved.", "The crystal has an inversion, which with time reversal keeps every level twofold, so no band's spins are split.", "Coordinates of k are in the reciprocal axes of the conventional cell.", "The remaining notes are on the crystal's structure and ground state.", "In a crystal of molecules, the gap in r²SCAN+rVV10 was typically 35 to 45% narrower than by G₀W₀ in our tests."], "structure": {"cell": {"a": 5.613, "b": 9.448, "c": 10.088, "alpha": 82.72, "beta": 75.85, "gamma": 86.72}, "sites": [["C", "2i", 0.0614, 0.0823, 0.1224], ["C", "2i", 0.0897, 0.4072, 0.2924], ["C", "2i", 0.1165, 0.293, 0.5341], ["C", "2i", 0.1421, 0.716, 0.3852], ["C", "2i", 0.1654, 0.2798, 0.9443], ["C", "2i", 0.1792, 0.8603, 0.8424], ["C", "2i", 0.212, 0.3431, 0.4023], ["C", "2i", 0.2315, 0.1519, 0.0173], ["C", "2i", 0.2411, 0.7358, 0.9127], ["H", "2i", 0.1095, 0.9827, 0.1773], ["H", "2i", 0.1243, 0.579, 0.075], ["H", "2i", 0.2449, 0.2541, 0.5959], ["H", "2i", 0.2512, 0.6276, 0.5461], ["H", "2i", 0.267, 0.4382, 0.7847], ["H", "2i", 0.4107, 0.3405, 0.3675], ["H", "2i", 0.4186, 0.1114, 0.9864], ["H", "2i", 0.4211, 0.6831, 0.8903], ["H", "2i", 0.4948, 0.3082, 0.8082], ["O", "2i", 0.1442, 0.5773, 0.6807], ["O", "2i", 0.1847, 0.7652, 0.2628], ["O", "2i", 0.2274, 0.4457, 0.1772], ["O", "2i", 0.3219, 0.67, 0.4423], ["N", "2i", 0.0696, 0.6696, 0.0168], ["N", "2i", 0.323, 0.3513, 0.8421], ["Br", "2i", 0.414, 0.9577, 0.6978]], "relaxed_in": "r²SCAN+rVV10", "starting_structure": "a measured one from the Crystallography Open Database"}, "values": {"r²SCAN_gap_without_the_coupling_eV": 2.53, "r²SCAN_gap_with_the_coupling_eV": 2.53, "valence_top_at": "zone-boundary point k = (0.5, 0.5, 0)", "conduction_bottom_at": "near k = (0.48, −0.1, 0)", "valence_spin_splitting_meV": 0, "valence_spin_splitting_coefficient_α_eV_Å": 0, "conduction_spin_splitting_meV": 0, "conduction_spin_splitting_coefficient_α_eV_Å": 0}, "ground_state": {"method": "r²SCAN+rVV10", "program": "dft", "energy_above_hull_meV_per_atom": 242, "magnetic_order": "none"}, "notes_on_the_results": {"notes": ["Without the coupling, neither edge is a threefold level that lies clear of the other bands, so no split-off energy is given."]}, "run_times": {"this_property": ["r²SCAN single point, 2 runs (50 atoms): 7 s (20 k-points) and 15 s (84 k-points) on 16 vCPUs (AMD EPYC).", "r²SCAN single point with band energies, 2 runs (50 atoms, 20 k-points): 11 s (bands at 29 k-points) and 17 s (bands at 88 k-points) on 16 vCPUs (AMD EPYC).", "r²SCAN+SOC single point with band energies (50 atoms, 20 k-points, with a search for the band edges over many further k-points): 27 s on 16 vCPUs (AMD EPYC).", "Together these used 21 vCPU-minutes."]}}